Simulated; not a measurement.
{"formula": "MgP4", "space_group": "P2_1/c", "property": "electric field gradients and quadrupole couplings", "method": {"name": "r²SCAN", "program": "dft", "known_error": "In our tests on 74 crystals, 83 quadrupole couplings of various elements lay typically 10% from the measured ones, and within 25% four times in five, though small ones can be far off."}, "notes": ["The gradients are for atoms at rest. Vzz is the tensor's principal value of largest size. A coupling is the size of eQVzz/h, for the isotope's tabulated quadrupole moment Q (Stone, IAEA, INDC(NDS)-0833, 2021). A site's number counts its element's sites in the structure's order."], "structure": {"cell": {"a": 5.175, "b": 5.104, "c": 7.56, "beta": 98.77}, "sites": [["Mg", "2a", 0, 0, 0], ["P", "4e", 0.2535, 0.2061, 0.7536], ["P", "4e", 0.3975, 0.6086, 0.0994]], "relaxed_in": "r²SCAN", "starting_structure": "a measured one from the Crystallography Open Database"}, "values": {"sites": {"Mg": {"Vzz_1e21_V_per_m2": 1.92, "asymmetry": 0.26, "Vzz_axis": "towards a neighbouring P", "isotope": "25Mg", "quadrupole_coupling_size_MHz": 9.26, "highest_NQR_line_MHz": 2.74}, "P1": {"Vzz_1e21_V_per_m2": -11.5, "asymmetry": 0.73}, "P2": {"Vzz_1e21_V_per_m2": -8.61, "asymmetry": 0.17}}}, "ground_state": {"method": "r²SCAN", "program": "dft", "energy_above_hull_meV_per_atom": 0, "magnetic_order": "none"}, "notes_on_the_results": {"notes": ["The remaining notes are on the crystal's structure and ground state.", "At its size, the gap in r²SCAN is typically 20 to 40% too narrow, by our tests, and can be under half the real one."]}, "run_times": {"this_property": ["r²SCAN single point with electric field gradients (10 atoms, 200 k-points): 9 s on 4 vCPUs (Intel Xeon)."]}}